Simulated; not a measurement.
{"formula": "FeAl", "space_group": "P4/mmm", "property": "magnetic moments under pressure", "method": {"name": "r²SCAN, from cells of slightly less and more volume with the shape and atoms relaxed, at 0 K", "program": "dft", "known_error": "In our tests of r²SCAN on three strongly magnetic metals, the net moment's fall with pressure was within 12% of the measured one in two of them, but three times too small in YFe₂, and in 29 crystals whose d ln m/d ln V was 1 or more, another meta-GGA found no magnetic order in half, and typically differed by a factor of two in the rest."}, "notes": ["The remaining notes are on the crystal's structure and ground state.", "A real form can lie above another if it is made at high pressure or temperature. DFT can also misrank two forms, as r²SCAN puts rutile above anatase, and hcp Co above bcc.", "r²SCAN puts the magnetic metals Cr, Fe and Co too low in energy beside many of their compounds, so one that has been made can seem unstable, most of all where that element is among its competing phases.", "r²SCAN can give a metal moments that are too large, or that the real one lacks, and can choose the wrong order."], "structure": {"cell": {"a": 3.052, "c": 2.711}, "sites": [["Fe", "1a", 0, 0, 0], ["Al", "1d", 0.5, 0.5, 0.5]], "relaxed_in": "r²SCAN", "starting_structure": "a measured one from the Crystallography Open Database"}, "values": {"log_moment_slope_with_log_volume": 1.7, "hydrostatic_bulk_modulus_GPa": 103}, "measured": ["Measured on AlFe (Pm-3m): bulk modulus 152 GPa.", "Measured on FeAl (B2, Pm-3m): bulk modulus 152 GPa."], "ground_state": {"method": "r²SCAN", "program": "dft", "energy_above_hull_meV_per_atom": 45, "magnetic_order": "antiferromagnetic"}, "notes_on_the_results": {"notes": ["With 2% less and more volume (steps of 0.02 in ln V), and the shape and atoms relaxed, in the same magnetic order, the pressure changes by +2.09 and −2.04 GPa, which is a bulk modulus of 103 GPa. Each 1% of volume changes a by 0.45% and c by 0.10%.", "The integral of the spin density's size, which is 1.25 μB per atom, changes by −3.58% when squeezed and by +3.23% when stretched, so d ln m/d ln V is 1.70.", "The remaining notes are on the crystal's structure and ground state.", "The crystal's relaxation began in space group Pm-3m with 2 atoms in the primitive cell, and didn't keep that symmetry.", "Another structure of this formula, one built by analogy with a form of FeGa, in space group R-3m, lies 34 meV per atom below the crystal."]}, "run_times": {"this_property": ["r²SCAN relaxation in a fixed cell, 5 runs (4 atoms, 4,056 k-points, spin-polarised, 1 step): 11 to 14 s each on 16 vCPUs (AMD EPYC), summing to 60 s."]}}